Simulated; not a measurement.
{"formula": "Mg5Rh6As", "space_group": "Immm", "property": "relaxed structure and formation energy", "method": {"name": "r²SCAN", "program": "dft", "known_error": "On alloys and other crystals with few anions or none in our tests, it missed measured formation enthalpies by 0.05 eV per atom and volumes by 1.5% on average. Its competing phases and elements may have used any of our builds. Put on one zero, their energies agreed within 0.13 meV per atom in nine of ten, but about one magnetic run in fifty ended in another state."}, "notes": ["A learned potential took the relaxation's first steps, and DFT finished it. No distortion of lower symmetry was looked for, except any that an order of spins or orbitals brings, so the crystal may be unstable against one.", "The hull is built from a list of measured and predicted phases of these elements, in the same method. Most of those were relaxed by a learned potential and then loosely by DFT, which in a few left the potential's cell as it was.", "In our tests the cohesive energies of 22 transition metals missed by 0.4 eV per atom on average, and a compound carries its elements' errors in proportion.", "The states at the Fermi level are averaged over about 0.1 eV.", "A label such as Mg1 counts that element's sites, in the structure's order.", "The formation energy is relative to hcp Mg, fcc Rh and black As (not its usual form).", "Our list of phases has no other structure of this formula, so none was compared."], "structure": {"cell": {"a": 4.343, "b": 6.159, "c": 12.966}, "sites": [["Mg", "2a", 0, 0, 0], ["Mg", "4i", 0, 0, 0.3236], ["Mg", "4j", 0.5, 0, 0.1647], ["Rh", "4h", 0, 0.2314, 0.5], ["Rh", "8l", 0, 0.2603, 0.1594], ["As", "2d", 0.5, 0, 0.5]], "relaxed_in": "r²SCAN", "before_relaxation": {"source": "a calculated one from the Alexandria database", "space_group": "Immm", "cell": {"a": 4.387, "b": 6.215, "c": 13.073}, "sites": [["Mg", "2a", 0, 0, 0], ["Mg", "4i", 0, 0, 0.3239], ["Mg", "4j", 0.5, 0, 0.165], ["Rh", "4h", 0, 0.2319, 0.5], ["Rh", "8l", 0, 0.2599, 0.1595], ["As", "2d", 0.5, 0, 0.5]]}}, "values": {"formation_energy_eV_per_atom": -0.583, "energy_above_hull_meV_per_atom": 0, "cohesive_energy_eV_per_atom": 4.26, "band_gap_eV": 0.0, "states_at_fermi_level_per_eV_per_atom": 0.3, "unenhanced_sommerfeld_coefficient_mJ_per_K2_per_mol_of_atoms": 0.7, "density_g_per_cm3": 7.79, "volume_Å3_per_atom": 14.45, "magnetic_order": "none", "dimensions_of_bonding": 3, "is_polar": false, "nearest_neighbours_Å": {"Rh–As": 2.54, "Mg–Rh": 2.62}, "neighbours": {"Mg1": "8 Rh (4 at 2.62 and 4 at 2.73 Å) and 4 Mg at 3.05 Å", "Mg2": "8 Rh (4 at 2.64, 2 at 2.67 and 2 at 2.70 Å) and 4 Mg (2 at 2.99 and 2 at 3.08 Å)", "Mg3": "8 Rh (6 at 2.70 and 2 at 2.72 Å) and 6 Mg (2 at 2.99, 2 at 3.05 and 2 at 3.08 Å)", "Rh1": "2 As at 2.60 Å, 6 Mg (4 at 2.70 and 2 at 2.73 Å) and 5 Rh (1 at 2.85 and 4 at 3.00 Å)", "Rh2": "1 As at 2.54 Å, 7 Mg at 2.62 to 2.72 Å and 3 Rh (1 at 2.95 and 2 at 3.00 Å)", "As": "8 Rh (4 at 2.54 and 4 at 2.60 Å) [AsRh₈ cube]"}, "lowest_mixture_of_other_formulas": [{"formula": "Mg3Rh4As", "space_group": "I4/mmm", "share_of_atoms": 0.667, "formation_energy_eV_per_atom": -0.589, "structure_is_from": "Alexandria"}, {"formula": "MgRh", "space_group": "Pm-3m", "share_of_atoms": 0.333, "formation_energy_eV_per_atom": -0.467, "structure_is_from": "the Materials Project"}], "energy_above_that_mixture_meV_per_atom": -35}, "notes_on_the_results": {"notes": ["The relaxed crystal is itself among the listed phases, one from Alexandria.", "No lower state came from starting with parallel spins."]}, "run_times": {"relaxation_and_ground_state": ["The learned potential PET-MAD, first guess at the structure, which DFT may not use (12 atoms): 12 s on 4 vCPUs (AMD EPYC).", "r²SCAN single point, 4 runs (12 atoms): from 12 s (192 k-points, light settings) to 23 s (192 k-points, spin-polarised, light settings) on 4 vCPUs (AMD EPYC), summing to 73 s.", "r²SCAN single point (12 atoms, 540 k-points): 13 s on 16 vCPUs (AMD EPYC).", "r²SCAN relaxation, 2 runs (12 atoms): 11 s (240 k-points, 5 steps) and 15 s (540 k-points, 4 steps) on 16 vCPUs (AMD EPYC).", "r²SCAN single point with band energies (12 atoms, 243 k-points, bands at 220 k-points): 14 s on 16 vCPUs (AMD EPYC).", "Together these used 20 vCPU-minutes."]}}